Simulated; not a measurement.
{"formula": "In2GeTe", "space_group": "I-42d", "property": "dielectric response", "method": {"name": "r²SCAN perturbation theory for the field, and r²SCAN+rVV10 finite displacements for the vibrations, at 0 K", "program": "dft", "known_error": "In our tests against measurements, in r²SCAN, electronic permittivities were typically 5% off (81 crystals)."}, "notes": ["The remaining notes are on the crystal's structure and ground state.", "The ground state's two gaps alone don't show whether spin–orbit coupling has inverted the bands.", "With spin–orbit coupling a gap in r²SCAN+rVV10 is usually too narrow, unless the bands are inverted, so it needn't be nearer the real one than the gap without."], "caution": "Some of these results are doubtful; see the notes after them.", "values": {"static_permittivity": null, "electronic_permittivity": null, "ionic_permittivity": null, "refractive_index": null, "principal_refractive_indices": null, "birefringence": null, "reflectance_below_the_gap": null, "electronic_polarisability_Å3_per_formula_unit": null, "static_permittivity_tensor": null, "electronic_permittivity_tensor": null, "born_charges_e": null, "infrared_active_frequencies_cm-1": null, "permittivity_that_each_adds": null, "other_optical_frequencies_cm-1": null, "highest_polar_longitudinal_frequency_cm-1": null}, "structure": {"cell": {"a": 6.358, "c": 12.747}, "sites": [["In", "8d", 0.206, 0.25, 0.125], ["Ge", "4a", 0, 0, 0], ["Te", "4b", 0, 0, 0.5]], "relaxed_in": "r²SCAN+rVV10", "starting_structure": "a calculated one from the Alexandria database"}, "ground_state": {"method": "r²SCAN+rVV10", "program": "dft", "energy_above_hull_meV_per_atom": 6, "magnetic_order": "none"}, "notes_on_the_results": {"notes": ["The numbers that follow are only as calculated, and are too unsure to count as results. In r²SCAN+rVV10 the least direct gap is only 0.24 eV, which is too small for us to rely on the response to a field.", "Electronic permittivity ε∞, with the ions held: 14.28 in the plane of a and b and 14.02 along c, with a mean of 14.20. Well below the gap and above the vibrations, the mean gives a refractive index of 3.768, and the birefringence is 0.034, with the lower index for a field along c. The least direct gap is only 0.24 eV in r²SCAN, whose gaps are usually too narrow, so the electronic permittivity and the figures that follow from it may be too large. In our tests r²SCAN's ε∞ was 7% above measurement in GaAs, but 29% in Cu₂O, whose band edge has d states.", "Born charges in e, as means over directions: In +2.26, Ge −1.34, Te −3.19.", "Static permittivity, with the ions free and the cell held: 17.9 in the plane of a and b and 17.3 along c, with a mean of 17.7. Of the 3.50 that the ions add to the mean permittivity, 1.04 comes from the vibration at 134 cm⁻¹ (kinetic energy 66% Te and 33% In), 0.90 from that at 122 cm⁻¹ (72% Te, 17% In and 11% Ge) and 0.82 from that at 126 cm⁻¹ (52% Te and 47% In). The lowest vibration that adds 0.1 or more is at 66 cm⁻¹ (62% In, 20% Ge and 18% Te), and adds 0.14. The polar vibrations' mean frequency, weighted by what each adds and taken over inverse squares, is 128 cm⁻¹.", "Optical vibrations at Γ, without the longitudinal shift, in cm⁻¹: 38* (×2), 56* (×2), 64, 66*, 122* (×2), 122, 124, 126*, 129, 134* (×2), 166, 198* (×2), 217, 236* (×2), 247*. Those marked * are infrared-active. The lowest optical vibration's kinetic energy is 66% In and 25% Te, and the highest one's 63% Ge and 37% In. With the field that a long polar wave brings, the highest frequency in any direction is 251 cm⁻¹.", "Spin–orbit coupling more than halves the gap in r²SCAN+rVV10, so these values, which leave it out, may be far off.", "The remaining notes are on the crystal's structure and ground state.", "In r²SCAN+rVV10, a gap as narrow as this crystal's is often half the real one, or less."]}, "run_times": {"this_property": ["r²SCAN+rVV10 finite-difference Γ-point phonons with their ground state (8 atoms, 147 k-points): 67 s on 16 vCPUs (AMD EPYC).", "r²SCAN DFPT permittivity and Born charges with their ground state (8 atoms, 147 k-points, 8×8×8 k-mesh for the density and further k-points of its own for the field's response): 67 s on 16 vCPUs (Intel Xeon).", "Together these used 36 vCPU-minutes."]}}